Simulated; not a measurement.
{"formula": "Ba3GaSn3", "space_group": "C2/m", "property": "Mössbauer parameters", "of": {"nucleus": "119Sn"}, "method": {"name": "r²SCAN", "program": "dft", "known_error": "In our tests its isomer shifts missed 27 measured ones by 0.12 mm/s on average, and its splittings were typically a quarter off, and too large for tin(II)."}, "notes": ["The parameters are for atoms at rest. Velocities are for the γ ray of 23.87 keV. The splitting has the sign of eQVzz, for the excited level's tabulated quadrupole moment Q of −132 mb (Stone, IAEA, INDC(NDS)-0833, 2021). A site's number counts its element's sites in the structure's order.", "The isomer shift is against CaSnO₃ or SnO₂, from the density at the nucleus by a straight line that is fitted to the measured shifts of 27 sites. How well it ranks similar crystals hasn't been tested.", "Spin–orbit coupling is left out, which can move the gradients at and beside Sn. In our tests it moved some heavy elements' by next to nothing, and Bi's in Bi₂Se₃ by over half."], "values": {"sites": {"Sn1": {"isomer_shift_mm_per_s": 2.21, "quadrupole_splitting_mm_per_s": -1.09, "Vzz_1e21_V_per_m2": 12.8, "asymmetry": 0.41, "Vzz_axis": "along b"}, "Sn2": {"isomer_shift_mm_per_s": 2.03, "quadrupole_splitting_mm_per_s": 1.72, "Vzz_1e21_V_per_m2": -19.3, "asymmetry": 0.67, "Vzz_axis": "along b"}, "Sn3": {"isomer_shift_mm_per_s": 2.04, "quadrupole_splitting_mm_per_s": 1.75, "Vzz_1e21_V_per_m2": -20.2, "asymmetry": 0.51, "Vzz_axis": "along b"}}, "mean_isomer_shift_mm_per_s": 2.09}, "structure": {"cell": {"a": 12.841, "b": 5.107, "c": 16.22, "beta": 109.98}, "sites": [["Ba", "4i", 0.0215, 0, 0.3895], ["Ba", "4i", 0.1039, 0, 0.9217], ["Ba", "4i", 0.2342, 0, 0.2334], ["Ga", "4i", 0.2794, 0, 0.608], ["Sn", "4i", 0.3297, 0, 0.4532], ["Sn", "4i", 0.3966, 0, 0.9222], ["Sn", "4i", 0.4707, 0, 0.7651]], "relaxed_in": "r²SCAN", "starting_structure": "a calculated one from the Alexandria database"}, "ground_state": {"method": "r²SCAN", "program": "dft", "energy_above_hull_meV_per_atom": 46, "magnetic_order": "none"}, "notes_on_the_results": {"notes": ["By Löwdin's projections, Sn1's valence shell holds 1.37 s and 2.68 p electrons, of which the p orbital along the axis of Vzz holds 0.79 electrons, and the two across it 0.94 each on average; Sn2's valence shell holds 1.38 s and 2.92 p electrons, of which the p orbital along the axis of Vzz holds 1.15 electrons, and the two across it 0.89 each on average; Sn3's valence shell holds 1.37 s and 2.91 p electrons, of which the p orbital along the axis of Vzz holds 1.15 electrons, and the two across it 0.88 each on average. These counts move charge from anions to cations, so they compare only between sites with like neighbours, and to about 0.03 electron. In our tests such counts followed large changes of a gradient, but not always those of about 10%. In a few test crystals an s electron was worth about +3.6 mm/s of shift, and a p electron −0.4."]}, "run_times": {"this_property": ["r²SCAN single point with electric field gradients, 2 runs (14 atoms): 17 s (200 k-points) and 27 s (441 k-points) on 16 vCPUs (AMD EPYC).", "r²SCAN single point (14 atoms, 200 k-points): 33 s on 16 vCPUs (AMD EPYC).", "Together these used 21 vCPU-minutes."]}}